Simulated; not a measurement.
{"formula": "TmWO4Br", "space_group": "P-1", "property": "Bader charges", "method": {"name": "r²SCAN, with Bader's analysis of the density", "program": "our DFT code", "known_error": "In our tests on ten compounds of lanthanides with 4f in the core, our DFT code's charge on the lanthanide was 0.03 to 0.08 e higher than VASP's, and no other element's differed by more."}, "notes": ["Sites are numbered by element in the order of the structure's list, and are given only where an element's atoms differ by 0.05 e or more.", "A Bader charge is not an oxidation state: in a salt it's usually smaller, and in an alloy it also counts how the atoms share the space.", "Our own script averages the atoms' charges, and gives any maximum of the density on a bond between two like atoms of a non-metal or metalloid to those atoms.", "The values leave out spin–orbit coupling.", "The remaining notes are on the crystal's structure and ground state.", "Tm is calculated as trivalent, with its 4f electrons held in the core, so their moment and levels are left out. Its PAW file is pslibrary's, regenerated with an added f projector that was set by agreement with VASP.", "Tm's empty 4f level may really lie below the conduction band, and narrow the gap.", "The gap in r²SCAN is usually too narrow, unless a real 4f level lies inside it.", "The ground state's values with spin–orbit coupling are our DFT code's without it, plus the changes that VASP finds in r²SCAN, since our DFT code can't add it with our PAW files that hold 4f electrons in the core."], "values": {"mean_charges_e": {"Tm": 2.26, "W": 3.01, "O": -1.14, "Br": -0.71}, "charges_of_unlike_sites_e": {"Tm1": 2.3, "Tm2": 2.22, "O1": -1.23, "O2": -1.13, "O3": -1.1, "O4": -1.21, "O5": -1.14, "O6": -1.11, "O7": -1.1, "O8": -1.11}, "mean_basin_volumes_Å3": {"Tm": 12.8, "W": 11.0, "O": 15.6, "Br": 34.7}}, "structure": {"cell": {"a": 6.906, "b": 7.16, "c": 10.757, "alpha": 102.12, "beta": 108.46, "gamma": 95.4}, "sites": [["Tm", "2i", 0.1238, 0.3341, 0.2353], ["Tm", "2i", 0.1701, 0.0971, 0.7315], ["W", "2i", 0.2233, 0.817, 0.1331], ["W", "2i", 0.2675, 0.5831, 0.6254], ["O", "2i", 0.09, 0.0092, 0.1869], ["O", "2i", 0.1535, 0.6241, 0.1986], ["O", "2i", 0.1487, 0.7373, 0.9557], ["O", "2i", 0.1579, 0.7776, 0.7049], ["O", "2i", 0.1599, 0.4992, 0.4456], ["O", "2i", 0.23, 0.3882, 0.697], ["O", "2i", 0.464, 0.3479, 0.333], ["O", "2i", 0.506, 0.1064, 0.7967], ["Br", "2i", 0.2348, 0.9844, 0.4788], ["Br", "2i", 0.313, 0.2759, 0.016]], "relaxed_in": "r²SCAN", "starting_structure": "a calculated one from the Materials Project"}, "ground_state": {"method": "r²SCAN", "program": "our DFT code", "energy_above_hull_meV_per_atom": 0, "magnetic_order_without_4f_moments": "none"}, "run_times": {"this_property": ["Our DFT code, r²SCAN single point with Bader charges (28 atoms, 84 k-points): 28 s on 16 vCPUs (AMD EPYC)."]}}